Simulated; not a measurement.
{"formula": "RbLuS2", "space_group": "R-3m", "property": "Seebeck coefficient against doping and temperature", "of": {"carriers": "electrons"}, "method": {"name": "Boltzmann equation at a constant relaxation time, on HSE06's bands with spin–orbit coupling, as our own script fitted them to its levels and r²SCAN's", "program": "The DFT code and BoltzTraP2 26.3.1", "known_error": "In our only tests with gaps over 1 eV in r²SCAN, on three oxides and TiCoSb, whose gaps reach 2.2 eV, it fell short of all 14 measured coefficients, typically by a third."}, "notes": ["BoltzTraP2 interpolated the bands from 257 k-points that symmetry leaves distinct, and misses further points near the edges by about 1 meV.", "Each mass is that of one parabolic band with as many electrons and the same conductivity or Seebeck coefficient.", "The values without an axis are for grains of all orientations side by side.", "While one sign of carrier conducts, the coefficient depends on how the relaxation time changes with energy, and not on its length. The second set of values has scattering in proportion to the density of states, which in doped crystals missed measurements by more, nearly always falling short, and sometimes had the wrong sign.", "The highest power factor is sought among the dopings of 10¹⁷ to 10²¹ per cm³ that give the coefficient the carriers' own sign, and leave the Fermi level within 0.5 eV of the gap.", "Doping only moves the Fermi level in the static crystal's bands, which is crude at 10²¹ per cm³. Phonon drag and polarons are left out, and whether the crystal can be so doped or so heated isn't calculated.", "The remaining notes are on the crystal's structure and ground state.", "The gap in r²SCAN+rVV10 is typically 20 to 30% too narrow, by our tests."], "structure": {"cell": {"a": 3.951, "c": 22.792}, "sites": [["Rb", "3a", 0, 0, 0], ["Lu", "3b", 0, 0, 0.5], ["S", "6c", 0, 0, 0.2302]], "relaxed_in": "r²SCAN+rVV10", "starting_structure": "a measured one from the Crystallography Open Database"}, "values": {"net_doping_per_cm3": [1e+18, 1e+19, 1e+20, 1e+21], "seebeck_coefficient_microvolt_per_K": {"300 K": [-520, -324, -144, -38], "600 K": [-611, -414, -222, -75], "900 K": [-666, -468, -273, -108]}, "seebeck_coefficient_with_scattering_by_density_of_states_microvolt_per_K": {"300 K": [-470, -276, -107, -21], "600 K": [-561, -364, -177, -44], "900 K": [-614, -416, -223, -67]}, "seebeck_coefficient_by_axis_microvolt_per_K": {"a": {"300 K": [-521, -324, -145, -39], "600 K": [-612, -415, -224, -78], "900 K": [-668, -470, -276, -113]}, "c": {"300 K": [-519, -322, -142, -36], "600 K": [-607, -410, -218, -67], "900 K": [-657, -459, -264, -92]}}, "conductivity_over_relaxation_time_1e18_per_ohm_m_s": {"300 K": [0.058, 0.58, 5.7, 51], "600 K": [0.056, 0.56, 5.5, 51], "900 K": [0.054, 0.54, 5.3, 50]}, "conductivity_over_relaxation_time_by_axis_1e18_per_ohm_m_s": {"a": {"300 K": [0.064, 0.64, 6.3, 58], "600 K": [0.062, 0.62, 6.2, 58], "900 K": [0.061, 0.61, 6.0, 58]}, "c": {"300 K": [0.045, 0.45, 4.4, 37], "600 K": [0.043, 0.43, 4.2, 36], "900 K": [0.04, 0.4, 4.0, 34]}}, "fermi_level_above_the_conduction_band_bottom_eV": {"300 K": [-0.09, -0.03, 0.05, 0.28], "600 K": [-0.24, -0.12, 0.02, 0.27], "900 K": [-0.41, -0.23, -0.04, 0.25]}, "conductivity_mass_in_electron_masses": {"300 K": [0.49, 0.49, 0.5, 0.55], "600 K": [0.51, 0.51, 0.51, 0.55], "900 K": [0.52, 0.52, 0.53, 0.57]}, "seebeck_mass_in_electron_masses": {"300 K": [1.2, 1.2, 1.2, 1.3], "600 K": [1.2, 1.2, 1.3, 1.3], "900 K": [1.3, 1.3, 1.3, 1.3]}, "highest_power_factor_over_relaxation_time_1e10_W_per_m_K2_s": {"300 K": 12, "600 K": 33, "900 K": 59}, "doping_at_that_power_factor_per_cm3": {"300 K": 1e+20, "600 K": 3e+20, "900 K": 7e+20}, "seebeck_coefficient_at_that_power_factor_microvolt_per_K": {"300 K": -129, "600 K": -136, "900 K": -133}, "gap_of_these_bands_eV": 3.16}, "ground_state": {"method": "r²SCAN+rVV10", "program": "dft", "energy_above_hull_meV_per_atom": 0, "magnetic_order": "none"}, "notes_on_the_results": {"notes": ["The bands are r²SCAN's, corrected by a fit to HSE06's own levels at 58 k-points. Near the edges the fit misses a point that is left out of it by about 2 meV, on average.", "The bands have a gap of 3.16 eV, against a gap of 2.57 eV in r²SCAN with spin–orbit coupling.", "Within 0.3 eV of their bottom, the conduction bands have minima at the zone-boundary point k = (0, 0.5, 1) (3 valleys). Here k is in the reciprocal axes of the conventional cell. Valleys with a barrier of under 15 meV between them count as one."]}, "run_times": {"this_property": ["r²SCAN single point, 2 runs (4 atoms): 5 s (100 k-points) and 6 s (400 k-points) on 4 vCPUs (AMD EPYC).", "r²SCAN single point with band energies, 2 runs (4 atoms, 100 k-points): 5 s (bands at 38 k-points) and 7 s (bands at 80 k-points) on 4 vCPUs (AMD EPYC).", "r²SCAN+SOC single point with band energies, 3 runs (4 atoms, 100 k-points): from 6 s (bands at 10 k-points) to 9 s (bands at 7 k-points) on 4 vCPUs (Intel Xeon), summing to 24 s.", "r²SCAN+SOC single point with band energies, 2 runs (4 atoms, 100 k-points): 11 s (bands at 107 k-points) and 15 s (bands at 133 k-points) on 16 vCPUs.", "Gaussian-process model of a hybrid's correction to the bands, 3 runs: 1 s each on 4 vCPUs (AMD EPYC), summing to 3 s.", "HSE06+SOC single point with band energies, 2 runs (4 atoms, 50 k-points, light settings): 33 s (bands at 28 k-points) and 39 s (bands at 20 k-points) on 16 vCPUs (AMD EPYC).", "BoltzTraP2, band interpolation and Boltzmann transport (4 atoms, 4 bands, 257 irreducible k-points): 4 s on 4 vCPUs (AMD EPYC).", "BoltzTraP2, band interpolation and search for valleys (4 atoms, 4 bands, 257 irreducible k-points): 3 s on 4 vCPUs (AMD EPYC).", "Together these used 30 vCPU-minutes."]}}